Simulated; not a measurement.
{"formula": "SrB4O7", "space_group": "Pmn2_1", "property": "piezoelectric response", "method": {"name": "r²SCAN, from the Berry phases and stresses of strained cells, the Born charges and the vibrations at Γ, at 0 K", "program": "dft", "known_error": "In our tests of r²SCAN on three crystals like wurtzite, d₃₃ was 2 to 20% from the measured one, and a soft crystal's coefficients, or those whose electrons' and atoms' parts largely cancel, can be much further off."}, "notes": ["The coefficients are the independent ones of one domain, in Voigt's notation, with x along a and y in the plane of a and b. e is for a held strain, and d for a free crystal.", "The remaining notes are on the crystal's structure and ground state.", "The gap in r²SCAN is typically 20 to 30% too narrow, by our tests."], "caution": "Some of these results are doubtful; see the notes after them.", "values": {"largest_longitudinal_e_C_per_m2": 0.49, "largest_longitudinal_d_pC_per_N": 1.5, "largest_shear_d_pC_per_N": 2.3, "size_of_hydrostatic_d_pC_per_N": 2.8, "largest_longitudinal_g_mV_m_per_N": 19.2, "largest_thickness_coupling_k2_percent": 0.9, "largest_shear_thickness_coupling_k2_percent": 1.0, "largest_clamped_film_e31f_C_per_m2": 0.65, "largest_harvesting_figure_GPa": 5.1, "e_C_per_m2": {"e15": -0.3, "e24": -0.07, "e31": -0.66, "e32": -0.62, "e33": -0.03}, "d_pC_per_N": {"d15": -2.2, "d24": -0.6, "d31": -1.9, "d32": -1.4, "d33": 0.4}, "elastic_constants_GPa": {"C11": 305, "C12": 84.3, "C13": 66.5, "C22": 352, "C23": 55.9, "C33": 377, "C44": 118, "C55": 136, "C66": 131}}, "structure": {"cell": {"a": 10.719, "b": 4.429, "c": 4.238}, "sites": [["Sr", "2a", 0, 0.2115, 0], ["B", "4b", 0.1217, 0.674, 0.4704], ["B", "4b", 0.249, 0.8218, 0.9952], ["O", "2a", 0, 0.7723, 0.5761], ["O", "4b", 0.1355, 0.7264, 0.1342], ["O", "4b", 0.1414, 0.357, 0.5418], ["O", "4b", 0.2223, 0.868, 0.6381]], "relaxed_in": "r²SCAN", "starting_structure": "a measured one from the Crystallography Open Database"}, "ground_state": {"method": "r²SCAN", "program": "dft", "energy_above_hull_meV_per_atom": 0, "magnetic_order": "none"}, "notes_on_the_results": {"notes": ["The longitudinal e is largest in size along (x, y, z) = (0.81, 0.00, 0.58), at −0.49 C/m². Of that, −0.22 comes from the electrons with the atoms held, and −0.27 from the atoms' shifts, to which the vibration at 146 cm⁻¹ (63% Sr and 29% O, by kinetic energy) gives −0.38.", "A plate's most nearly longitudinal thickness vibration has a coupling k² of up to 0.9%, with the plate's normal along (x, y, z) = (0.84, 0.00, 0.54). Along it, the static permittivity with the cell held is 8.7, and the stiffness against stretching is 325 GPa. A shear thickness vibration's k² is up to 1.0%, with the normal along (x, y, z) = (0.53, 0.00, 0.85). Its motion is along (x, y, z) = (0.88, 0.00, −0.47), with an e of 0.33 C/m² in size and a stiffness at zero field of 136 GPa. The static permittivity along that normal is 9.1.", "In a film that its substrate holds in the plane, the transverse coefficient e₃₁,f, which is the charge on its faces for a stretch in the plane, is up to 0.65 C/m² in size, with the film's normal along c. With that normal, e₃₁,f is −0.65 C/m² for a stretch along (x, y, z) = (1.00, 0.00, 0.00), against −0.61 for one across that. Of the −0.65, −0.40 comes from the electrons with the atoms held, and −0.25 from the atoms' shifts, to which the vibration at 146 cm⁻¹ (63% Sr and 29% O, by kinetic energy) gives −0.52. The harvesting figure e₃₁,f²/ε is up to 5.1 GPa, with the normal along c, where the film's relative permittivity is 9.4.", "In size, the largest longitudinal d is 1.5 pC/N, along (x, y, z) = (0.84, 0.00, 0.55). The largest voltage coefficient g of a plate with electrodes on its faces, which is d over the free crystal's permittivity, both along its normal, is 19.2 mV m/N, along (x, y, z) = (0.85, 0.00, 0.53). The largest shear coefficient of any cut is 2.3 pC/N in size, with the field along (x, y, z) = (0.50, 0.00, 0.87), and the shear in a plane that contains the field. The hydrostatic coefficient, which is the polarisation that an equal pressure on all sides gives, is 2.8 pC/N in size. For a field along the polar axis, in whichever sense gives the larger result, the least of the three principal strain coefficients is −0.4 pC/N. That is no further from zero than its error of 0.8 pC/N, so its sign isn't settled."]}, "run_times": {"this_property": ["r²SCAN DFPT Γ-point phonons, permittivity and Born charges with their ground state (24 atoms, 60 k-points): 4.8 min on 16 vCPUs (Intel Xeon).", "r²SCAN single point with Berry-phase polarisation, 7 runs (24 atoms, 108 k-points): 1.7 to 2.1 min each on 4 vCPUs (Intel Xeon), summing to 14 min.", "Together these used 2.2 vCPU-hours."]}}